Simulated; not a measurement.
{"formula": "TiW", "space_group": "Pmma", "property": "Bader charges", "method": {"name": "r²SCAN, with Bader's analysis of the density", "program": "our DFT code", "known_error": "In our tests on over 100 crystals, our DFT code's and VASP's mean charges of an element differed by 0.01 e in the median, and by about 0.3 e at most, in perchlorates, where our DFT code's match a calculation with all the electrons."}, "notes": ["Sites are numbered by element in the order of the structure's list, and are given only where an element's atoms differ by 0.05 e or more.", "A Bader charge is not an oxidation state: in a salt it's usually smaller, and in an alloy it also counts how the atoms share the space.", "Our own script averages the atoms' charges, and gives any maximum of the density on a bond between two like atoms of a non-metal or metalloid to those atoms.", "Electrons between the atoms, as in an electride, count as an atom's unless the density has a maximum there.", "The values leave out spin–orbit coupling.", "The remaining notes are on the crystal's structure and ground state.", "r²SCAN can give a metal moments that are too large, or that the real one lacks, and can choose the wrong order."], "caution": "The crystal's structure or ground state is in some doubt; see the notes after the results.", "values": {"mean_charges_e": {"Ti": 1.01, "W": -1.01}, "charges_of_unlike_sites_e": {"Ti1": 1.18, "Ti2": 0.93, "Ti3": 0.92, "W1": -1.25, "W2": -1.18, "W3": -0.59}, "mean_basin_volumes_Å3": {"Ti": 11.5, "W": 21.0}}, "structure": {"cell": {"a": 4.521, "b": 4.494, "c": 9.597}, "sites": [["Ti", "2e", 0.25, 0, 0.0858], ["Ti", "2e", 0.25, 0, 0.4007], ["Ti", "2f", 0.25, 0.5, 0.5932], ["W", "2e", 0.25, 0, 0.7584], ["W", "2f", 0.25, 0.5, 0.2453], ["W", "2f", 0.25, 0.5, 0.9127]], "relaxed_in": "r²SCAN", "starting_structure": "a calculated one from the Open Quantum Materials Database"}, "ground_state": {"method": "r²SCAN", "program": "our DFT code", "energy_above_hull_meV_per_atom": 69, "magnetic_order": "antiferromagnetic", "kind_of_order_is_decided_in_this_method": false}, "notes_on_the_results": {"notes": ["The remaining notes are on the crystal's structure and ground state.", "Another structure of this formula, one from OQMD in space group Cmmm, lies 24 meV per atom below the crystal.", "The magnetic order is undecided, since the lowest states are too close to rank with confidence."]}, "run_times": {"this_property": ["Our DFT code, r²SCAN single point with Bader charges, 2 runs (24 atoms, 252 k-points, spin-polarised): 1.9 to 2.3 min each on 16 vCPUs (AMD EPYC)."]}}